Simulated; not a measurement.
{"formula": "Fe3Rh12Pt", "space_group": "P4/mmm", "property": "magnetic ground state among collinear orders", "method": {"name": "r²SCAN", "program": "dft", "known_error": "On metals of V to Ni other than oxides and halides in our tests, it told rightly whether a magnet has a net moment or is an antiferromagnet in 82 of 96, made strong magnets' net moments 14% too large on average, and gave moments to 13 of 22 that have no magnetic order. Its competing phases and elements may have used any of our builds. Put on one zero, their energies agreed within 0.13 meV per atom in nine of ten, but about one magnetic run in fifty ended in another state."}, "notes": ["The moments are spins alone, and a site's is that within a sphere whose radius is about 0.4 of its atom's shortest bond.", "A label such as Fe1 counts that element's sites, in the structure's order.", "The values with spin–orbit coupling rest on a further run, with no atom moved and the spins started along c. All the others leave it out.", "r²SCAN puts the magnetic metals Cr, Fe and Co too low in energy beside many of their compounds, so one that has been made can seem unstable, most of all where that element is among its competing phases.", "Plain r²SCAN's moments in the antiferromagnetic metals that we tested were about right where the measured ones are large, but 1 to 2 μB too high where those are about 2 μB or less. Plain r²SCAN also gives moments, small or large, to many metals that have no magnetic order."], "caution": "Some of these results are doubtful; see the notes after them.", "values": {"magnetic_order": "antiferromagnetic", "kind_of_order_is_decided_in_this_method": false, "net_moment_μB_per_formula_unit": 0.0, "site_moments_μB": {"Fe1": [3.35, -3.35], "Fe2": [3.37, -3.37], "Rh1": [0.21, -0.21], "Rh3": [0.31, -0.31], "Rh4": [0.03, -0.03], "Rh5": [0.31, -0.31]}, "with_spin_orbit": {"sizes_of_spin_moments_μB": {"Fe": 3.36, "Rh": {"from": 0.0, "to": 0.31}}}, "without_it_on_the_same_k_points": {"sizes_of_spin_moments_μB": {"Fe": 3.37, "Rh": {"from": 0.0, "to": 0.32}}}, "list_of_orders": [{"order": "the ground state's order (spins opposed in all of the Fe1–Fe2 pairs at 3.75 Å, none of the Fe1–Fe1 pairs at 3.80 Å and all of the Fe2–Fe2 pairs at 7.66 Å)", "energy_meV_per_magnetic_atom": -17.3}, {"order": "spins opposed in half of the Fe1–Fe2 pairs at 3.75 Å, none of the Fe1–Fe1 pairs at 3.80 Å and all of the Fe2–Fe2 pairs at 7.66 Å", "energy_meV_per_magnetic_atom": -14.8}, {"order": "spins opposed in none of the Fe1–Fe2 pairs at 3.75 Å, none of the Fe1–Fe1 pairs at 3.80 Å and all of the Fe2–Fe2 pairs at 7.66 Å", "energy_meV_per_magnetic_atom": -7.8}, {"order": "parallel spins", "energy_meV_per_magnetic_atom": 0}]}, "structure": {"cell": {"a": 3.796, "c": 15.137}, "sites": [["Fe", "1a", 0, 0, 0], ["Fe", "2g", 0, 0, 0.2479], ["Rh", "1c", 0.5, 0.5, 0], ["Rh", "1d", 0.5, 0.5, 0.5], ["Rh", "2h", 0.5, 0.5, 0.247], ["Rh", "4i", 0, 0.5, 0.1238], ["Rh", "4i", 0, 0.5, 0.3711], ["Pt", "1b", 0, 0, 0.5]], "relaxed_in": "r²SCAN", "starting_structure": "a calculated one from the Alexandria database"}, "ground_state": {"method": "r²SCAN", "program": "dft", "energy_above_hull_meV_per_atom": 34}, "notes_on_the_results": {"notes": ["By their coarse meshes of k-points, the list's energies can be several meV off.", "The magnetic order is undecided, since the lowest states are too close to rank with confidence. One of them has a net moment of 4.1 μB per formula unit, and the values are for another. Spins are opposed in all of the Fe1–Fe2 pairs at 3.75 Å and in none of the Fe1–Fe1 pairs at 3.80 Å. The spins form alternating (001) layers, 3.8 to 7.6 Å apart.", "This is the lowest state found from 16 collinear starts. The list's distances and energies, per Fe, are from rougher runs with fewer k-points, on the structure relaxed from parallel spins. With the two compared states relaxed and with the full k-points, this state lies 18.5 meV per Fe below parallel spins. The list leaves out further states, from −3.8 up."]}}